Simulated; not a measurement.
{"formula": "CaGa2Sb2O7", "space_group": "R32", "property": "elastic stiffness", "method": {"name": "r²SCAN, from the stresses under strains of about 1% with the atoms relaxed, at 0 K", "program": "dft", "known_error": "In our tests of r²SCAN on semiconductors and insulators without moments, the bulk modulus was typically 6% from the measured one (167 crystals), and the shear modulus 4%, mostly too high (57)."}, "notes": ["The constants are the independent ones, in Voigt's notation, with x along a and y in the plane of a and b.", "The first three moduli are a polycrystal's, as Hill's means of Reuss's and Voigt's bounds, and they give the sound speeds and the Debye temperature. The hydrostatic bulk modulus is a single crystal's, in the limit of zero pressure. The minimum conductivity is Cahill's estimate of what vibrations alone would carry in the same solid fully disordered, at high temperature, and isn't the crystal's.", "An elastically stable crystal can still have unstable vibrations.", "The values leave out spin–orbit coupling.", "The remaining notes are on the crystal's structure and ground state.", "The gap in r²SCAN is typically 20 to 30% too narrow, by our tests."], "values": {"bulk_modulus_GPa": 61.4, "shear_modulus_GPa": 21.9, "young_modulus_GPa": 58.6, "poisson_ratio": 0.34, "elastically_stable": true, "elastic_constants_GPa": {"C11": 122, "C12": 76.5, "C13": 20.4, "C33": 96.2, "C44": 14.3, "C14": 4.9}, "density_g_per_cm3": 4.67, "hydrostatic_bulk_modulus_GPa": 59.1, "bulk_modulus_bounds_GPa": [59.1, 63.8], "shear_modulus_bounds_GPa": [18.7, 25.1], "universal_anisotropy_index": 1.8, "bulk_over_shear_modulus": 2.81, "young_moduli_along_x_y_z_GPa": [68.6, 68.6, 92.0], "linear_compressibilities_along_x_y_z_per_TPa": [4.16, 4.16, 8.63], "longitudinal_sound_speed_km_per_s": 4.4, "transverse_sound_speed_km_per_s": 2.16, "mean_sound_speed_km_per_s": 2.43, "debye_temperature_K": 288, "minimum_lattice_thermal_conductivity_W_per_m_K": 0.77}, "structure": {"cell": {"a": 5.334, "c": 23.166}, "sites": [["Ca", "3a", 0, 0, 0], ["Ga", "6c", 0, 0, 0.4221], ["Sb", "6c", 0, 0, 0.2237], ["O", "3b", 0, 0, 0.5], ["O", "18f", 0.0115, 0.6446, 0.9361]], "relaxed_in": "r²SCAN", "starting_structure": "a calculated one, made by putting other elements into a structure from the Materials Project or the Crystallography Open Database and relaxing it with the learned potential PET-OMat"}, "ground_state": {"method": "r²SCAN", "program": "dft", "energy_above_hull_meV_per_atom": 56, "magnetic_order": "none"}, "run_times": {"this_property": ["r²SCAN relaxation in a fixed cell for the elastic constants, 5 runs (12 atoms, 108 k-points): from 25 s (4 steps) to 71 s (6 steps) on 4 vCPUs, summing to 4.3 min."]}}